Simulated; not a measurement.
{"formula": "Ba2Ag2ZnO2Se2", "space_group": "Cmce", "property": "orbital make-up of the electronic states", "method": {"name": "r²SCAN, with Löwdin's projections of the states", "program": "our DFT code", "known_error": "In our tests on 61 crystals, our DFT code and VASP agreed within 0.05 eV on a centre and 1 point on a share nine times in ten, but another choice of orbitals often changes a share by 10 to 60% of itself, and typically moves a centre by 0.1 eV, or by 0.3 for an early metal's d and 0.7 for a metal's p."}, "notes": ["Our DFT code projects the states on free atoms' orbitals, made orthogonal by Löwdin's method, and our own script averages over energy, so counts and shares are approximate.", "A shell's centre is the mean energy of the middle 80% of its filled states, over all its element's atoms, and its marks are the means around their 10% and 90% points. Its count includes its share of the bonds, so a formally empty shell has one too.", "What a shell has below the lowest energy that is counted, as in the 2s bands of N, O and F, is left out, so its count can be short.", "In our tests against measurement (in arXiv:1505.05245 and arXiv:2007.11150), r²SCAN put the d states of Zn and Cd 1.6 to 3.2 eV too high.", "Energies are from the valence-band top, and states are counted down to −12 eV, or −17 for Ba 5p and Zn 3d. A shell may have gaps between its marks, so its centre is a mean and needn't be a level. Weight in a distant band can pull a mark far out, and the centre too.", "The shares of the highest filled and the lowest empty state are means over any states that are degenerate with them. Those within 0.3 eV can differ, since a flatter band nearby can outweigh that state.", "The empty d shell of Ba is projected on for the shares, and not for the counts.", "The d shell of Ba is wide enough to take in part of the neighbours' states, so its weight in the filled states can be too high.", "These states are calculated without spin–orbit coupling, which would split Ba 5p and Se 4p.", "The remaining notes are on the crystal's structure and ground state.", "r²SCAN puts Cu's and Ag's filled d levels too high, so such a compound's gap is typically 0.6 to 1.1 eV too narrow, and can close."], "caution": "Some of these results are doubtful; see the notes after them.", "structure": {"cell": {"a": 20.159, "b": 6.063, "c": 6.063}, "sites": [["Ag", "8e", 0.25, 0.2476, 0.25], ["Ba", "8d", 0.4131, 0, 0], ["Zn", "4a", 0, 0, 0], ["O", "8f", 0, 0.2156, 0.2156], ["Se", "8d", 0.163, 0, 0]], "relaxed_in": "r²SCAN", "starting_structure": "a calculated one from the Materials Project"}, "values": {"filled_shells": {"Ag 4d": {"electrons_per_atom": 9.9, "centre_eV": -3.62, "lower_mark_eV": -4.6, "upper_mark_eV": -1.9}, "Ba 5p": {"electrons_per_atom": 5.9, "centre_eV": -12.04, "lower_mark_eV": -12.8, "upper_mark_eV": -11.4}, "Zn 3d": {"electrons_per_atom": 9.9, "centre_eV": -6.2, "lower_mark_eV": -6.6, "upper_mark_eV": -5.0}, "O 2p": {"electrons_per_atom": 5.3, "centre_eV": -2.37, "lower_mark_eV": -5.0, "upper_mark_eV": -1.4}, "Se 4p": {"electrons_per_atom": 5.1, "centre_eV": -2.28, "lower_mark_eV": -4.6, "upper_mark_eV": -0.6}}, "shares_within_0.3_eV_of_the_valence_band_top_percent": {"Se 4p": 70, "Ag 4d": 20, "Ba 5d": 4, "O 2p": 3, "the rest": 3}, "shares_within_0.3_eV_of_the_conduction_band_bottom_percent": {"Se 4p": 15, "O 2p": 9, "Zn 3d": 3, "Ba 5d": 1, "the rest": 72}, "shares_of_the_highest_filled_state_percent": {"Se 4p": 74, "Ag 4d": 19, "O 2p": 3, "Ba 5d": 1, "the rest": 2}, "shares_of_the_lowest_empty_state_percent": {"Se 4p": 10, "O 2p": 10, "Zn 3d": 4, "the rest": 76}}, "ground_state": {"method": "r²SCAN", "program": "our DFT code", "energy_above_hull_meV_per_atom": 21, "magnetic_order": "none"}, "notes_on_the_results": {"notes": ["The highest energy at which Ba 5p holds most of the states is −11.46 eV, and the next band begins 4.65 eV above that.", "The rest of the states lies in shells that aren't named, such as most elements' outer s, or in no orbital, as between the atoms. At the conduction-band bottom it is so large that the named shells are a poor description. Most metals' empty p shells aren't projected on, so their neighbours' counts and shares take in part of that weight."]}, "run_times": {"this_property": ["Our DFT code, r²SCAN single point with density of states, 2 runs (18 atoms, 100 k-points, 900-point k-mesh for the density of states): 49 to 85 s each on 16 vCPUs (AMD EPYC).", "Of these, the runs added for the analysis of the shells (methods run: r²SCAN) used 13 vCPU-minutes.", "Of these, the runs added for the analysis of the band edges (methods run: r²SCAN) used 23 vCPU-minutes.", "A calculation may also rest on runs that weren't added for it."]}}